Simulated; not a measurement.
{"material": "perovskite SrTiO₃ with 1 La for Sr and 1 Al for Ti in 4 formula units, in the lowest arrangement found, as a (110) film at +2% biaxial strain", "wanted": "its permittivity, soft modes and gap, as a capacitor's dielectric", "series": ["perovskite SrTiO₃ with 1 La for Sr and 1 Al for Ti in 4 formula units, in the lowest arrangement found, as a (hkl) film at +2% biaxial strain: the film's plane changes", "perovskite SrTiO₃ with 1 La for Sr and 1 Al for Ti in 4 formula units, in the lowest arrangement found, as a (110) film under biaxial strain: the strain changes"], "method": "Plane-wave PAW DFT in VASP 6.6.1 (a patched build, r10), at 0 K and without spin, in a neutral periodic cell, Sr₃LaTi₃AlO₁₂. It has a cutoff of 600 eV, mostly the GW potentials, a correction for Pulay stress, and 16 k-points, moved a quarter of a step off Γ. The learned potential PET-MAD searched for distortions from 33 shaken starts, and PBEsol relaxed its lowest minimum. As the cell repeats, its added La and Al atoms form endless rows of sites under 4 Å apart. Each functional relaxed the atoms and the lattice itself, and went on downhill wherever a vibration at Γ was unstable, alone or with a strain, whose stiffness was taken from the learned potential. So only distortions with this cell's period were tried. The film is a bulk cell with no surfaces, which can stretch and shear out of its plane. Its strain is counted from the stress-free cell's lattice in the same functional, made cubic at its own volume, and is positive in tension. Force constants are by central differences: along all 57 directions in PBEsol, and along the soft and polar ones (13 in r²SCAN+rVV10 and 16 in the LDA) in the others, with PBEsol's between the rest. Optical permittivities and Born charges are by perturbation theory, which VASP doesn't have for meta-GGAs. So each permittivity that is labelled r²SCAN+rVV10 has that functional's structure and forces, but PBEsol's optical part and Born charges on that structure. For fields of 1 MV/cm, the atoms are relaxed at fixed strain under the field's forces on their zero-field Born charges, with the symmetry that the field leaves. Gaps are on a finer mesh through Γ. A hybrid's is for the r²SCAN+rVV10 structure, as PBEsol's gap there plus the hybrid's change from it on a coarse mesh. The dielectric-dependent hybrid is PBE0 with its share of exact exchange set to 1 over PBEsol's mean optical permittivity there.", "definitions": "Permittivities are relative and at fixed strain, for one domain with classical ions at 0 K, and have no part from moving walls, hopping defects or carriers. a, b and c are the conventional axes of the ideal perovskite structure, as this cell deforms them. Where it shears them, values along a, b and c are along the three perpendicular directions that lie nearest to them. A mean is a third of the trace. A numerical range is for every force constant being 0.1 eV/Å² stiffer or softer, and a permittivity is given as over a value where a direction that carries a dipole is too flat to resolve. The permittivity between two fields is the change in electric displacement over the change in field, each applied to the relaxed cell. An axis's soft mode is the lowest transverse vibration that gives at least a tenth of the ions' permittivity along it, or else the one that gives most. Where several give about a tenth, a slight change in the forces can change which that is. Even with no strain, a film's plane can split equal vibrations, and so their share. A negative frequency is an imaginary one. A polar distortion is one that allows a polarisation which the ions on their ideal sites wouldn't, and may be only a dopant's off-centring. Shifts are from the nearest ideal sites, less the anions' mean shift. Their polarisation has no part from the electrons, and includes that of the atoms that move around a dopant or vacancy, which isn't ferroelectricity. Space groups hold within 0.012 Å, and coordinations are Hoppe's effective ones. A cell's framework is the bonds of the cations on Ti's sites, up to 1.3 times each one's mean length. The cell counts as its phase while it keeps most of the ideal framework's bonds, gains few others, and keeps roughly its shape, so it may be tilted, distorted, or rebuilt around a dopant.", "known_errors": ["Against measurements, where the first method is judged by marks that were set beforehand. In these checks alone, a cell with any polar distortion counts as having a 1/ε of 0, since none of the measured crystals is ferroelectric.", "1/ε of titanates and KTaO₃ at room temperature, in r²SCAN+rVV10, PBEsol and the LDA: 5 values are off by a mean 46%, 61% and 32%, or with signs −43%, −61% and −12% (mark 20%). That misses. Scored again afterwards, with each polar cell's own permittivity: 5 values are off by a mean 36%, 42% and 32%, or with signs −33%, −41% and −12%.", "1/ε of rutile, titanates and BaZrO₃ under 50 K, in r²SCAN+rVV10, PBEsol and the LDA: 6 values are off by a mean 32%, 49% and 31%, or with signs −27%, −49% and −2.7% (mark 20%). That misses.", "1/ε between undoped oxides or their axes, in r²SCAN+rVV10, PBEsol and the LDA: 20 changes are off by 23%, 24% and 26% of their mean size (mark 50%); the sign is right in 20, 20 and 20 of 20 (mark 80%). That passes. Scored again afterwards, with each polar cell's own permittivity: 20 changes are off by 24%, 26% and 26% of their mean size; the sign is right in 20, 19 and 20 of 20.", "1/ε with doping or alloying, in rutile, perovskites and MgO, where Al in rutile has only a sign, in r²SCAN+rVV10, PBEsol and the LDA: 7 changes are off by 132%, 122% and 136% of their mean size (mark 50%); the sign is right in 8, 5 and 7 of 10 (mark 80%). That misses. Scored again afterwards, with each polar cell's own permittivity: 7 changes are off by 62%, 72% and 63% of their mean size; the sign is right in 8, 6 and 7 of 10.", "Whether a crystal, alloy or strained film is ferroelectric when cold, in r²SCAN+rVV10, PBEsol and the LDA: it's right in 17, 15 and 17 of 19 (mark 80%). That passes.", "Anatase's soft mode under strain, with no measurement on strained rutile, in r²SCAN+rVV10, PBEsol and the LDA: 3 changes are off by 113%, 121% and 62% of their mean size (mark 50%); the sign is right in 3, 3 and 3 of 3 (mark 100%). That misses.", "SrTiO₃'s permittivity between ±1 MV/cm at room temperature, from a fit that is probably extrapolated, and which of two directions in rutile a field lowers more, in r²SCAN+rVV10, PBEsol and the LDA: 1 value is off by 39%, 54% and 17%, or with signs 39%, 54% and 17% (mark 30%); the sign is right in 1, 1 and 1 of 1 (mark 100%). That misses.", "Undoped oxides' soft modes at room temperature, in r²SCAN+rVV10, PBEsol and the LDA: 11 values are off by a mean 17%, 27% and 15%, or with signs −14%, −27% and −9% (mark 15%). That misses.", "Lattice constants from rutile to RuO₂, IrO₂ and SnO₂, in r²SCAN+rVV10, PBEsol and the LDA: 6 changes are off by 10%, 17% and 16% of their mean size (mark 20%); the sign is right in 6, 6 and 6 of 6 (mark 100%). That passes.", "Undoped oxides' lattice constants at room temperature, in r²SCAN+rVV10, PBEsol and the LDA: 12 values are off by a mean 0.2%, 0.3% and 1.2%, or with signs −0.2%, −0.3% and −1.2% (mark 0.5%). That passes.", "Undoped oxides' optical permittivity, which for the first method is PBEsol's on its structure, in r²SCAN+rVV10, PBEsol and the LDA: 7 values are off by a mean 15%, 16% and 15%, or with signs 15%, 16% and 15% (mark 10%). That misses.", "Undoped oxides' gaps, mostly optical ones, in HSE06, the dielectric-dependent hybrid, r²SCAN+rVV10, PBEsol and the LDA: 18 values are off by a mean 8%, 6%, 29%, 42% and 40%, or with signs −2.6%, 3.0%, −29%, −42% and −40% (mark 10%); 11 changes are off by 38%, 20%, 38%, 48% and 43% of their mean size (mark 50%); the sign is right in 10, 11, 10, 9 and 10 of 11 (mark 80%). That passes.", "Undoped SrTiO₃ is slightly ferroelectric here in r²SCAN+rVV10 and PBEsol, but not in the LDA, so a change that undoes this can raise its permittivity. The real crystal isn't polar even when cold, because of its ions' quantum motion, which is left out here.", "A ferroelectric cell's permittivity is that of one frozen domain. So a dopant or strain that makes it more polar can lower it here, and yet raise it at room temperature, by bringing the Curie point nearer. No such permittivity has a check against measurements.", "A finer k-mesh moved a soft mode's force constant by up to 0.1 eV/Å² in rutile, anatase and SrTiO₃, which is about 3% of a permittivity of 100, and 30% of one of 1,000. Equivalent axes can differ by as much. Four cases were repeated whole on finer meshes, which moved their gaps by under 1%.", "In the first 63 repeats in Quantum ESPRESSO, with other potentials, PBEsol's 1/ε differed by a median 3%. Soft crystals differed more: KTaO₃'s permittivity was about 330 here and 2,500 there, and BaO's 109 and 75.", "A doped cell is one arrangement, and not an average over them. So the arrangement, and the cell's shape, can decide the sign of a change, and of a trend with the share.", "The learned potential slightly favours polar forms. Of the first 135 cells that were searched again from another seed, two ended lower, by 1 and 4 meV per formula unit. "], "doubts": ["Some of these results are doubtful; see the notes after them."], "static_permittivity_normal_to_the_film": {"r²SCAN+rVV10": 98.5, "PBEsol": 89.2, "LDA": 116}, "static_permittivity_along_a_b_c": {"r²SCAN+rVV10": [150, 144, 131], "PBEsol": [138, 94.4, 141], "LDA": [128, 207, 90.1]}, "mean_static_permittivity": {"r²SCAN+rVV10": 142, "PBEsol": 124, "LDA": 142}, "principal_static_permittivities": {"r²SCAN+rVV10": [98.0, 130, 196], "PBEsol": [80.6, 137, 156], "LDA": [87.9, 104, 233]}, "optical_permittivity_along_a_b_c": {"PBEsol on the r²SCAN+rVV10 structure": [5.68, 5.73, 5.72], "PBEsol": [5.64, 5.66, 5.68], "LDA": [5.67, 5.76, 5.71]}, "normal to the film": {"static_permittivity's_numerical_range": {"r²SCAN+rVV10": [92.3, 111], "PBEsol": [84.0, 96.9], "LDA": [107, 130]}, "permittivity_between_fields_of_±1_MV_per_cm": {"r²SCAN+rVV10": 126, "PBEsol": 144, "LDA": 112}, "polarisation_gained_in_each_field_uC_per_cm2": {"r²SCAN+rVV10": [7.73, 14.38], "PBEsol": [7.89, 17.44], "LDA": [7.35, 12.29]}, "energy_stored_in_each_field_J_per_cm3": {"r²SCAN+rVV10": [3.68, 3.79], "PBEsol": [3.86, 4.52], "LDA": [3.35, 4.47]}}, "soft_mode_along_a_b_c_per_cm": {"r²SCAN+rVV10": [77, 68, 112], "PBEsol": [81, 108, 103], "LDA": [81, 68, 130]}, "its_share_of_the_ions'_permittivity": {"r²SCAN+rVV10": [0.55, 0.1, 0.66], "PBEsol": [0.32, 0.14, 0.25], "LDA": [0.48, 0.18, 0.43]}, "the_cell's_lowest_and_highest_optical_vibration_per_cm": {"PBEsol": [56, 782]}, "gap_eV": {"r²SCAN+rVV10": 2.37, "PBEsol": 2.1, "LDA": 1.98, "HSE06": 3.51, "dielectric-dependent hybrid": 3.57}, "dielectric-dependent_hybrid's_share_of_exact_exchange": 0.175, "space_group": {"r²SCAN+rVV10": "P1, with a polar distortion", "PBEsol": "P1, with a polar distortion", "LDA": "P1, with a polar distortion"}, "a_b_c_A": {"r²SCAN+rVV10": [3.877, 3.879, 3.943], "PBEsol": [3.868, 3.875, 3.937], "LDA": [3.835, 3.835, 3.902]}, "angles_deg": {"r²SCAN+rVV10": [90.0, 90.0, 91.9], "PBEsol": [89.9, 89.9, 92.0], "LDA": [89.9, 89.9, 92.0]}, "volume_per_formula_unit_A3": {"r²SCAN+rVV10": 59.24, "PBEsol": 58.98, "LDA": 57.35}, "mean_polar_shift_of_Ti_along_a_b_c_A": {"r²SCAN+rVV10": [-0.016, 0.038, -0.007], "PBEsol": [-0.021, 0.052, -0.005], "LDA": [-0.006, 0.021, -0.007]}, "polarisation_of_the_ions'_shifts_by_formal_charges_uC_per_cm2": {"r²SCAN+rVV10": 5.7, "PBEsol": 8.1, "LDA": 3.5}, "mean_angle_at_the_anions_that_join_octahedra_deg": {"r²SCAN+rVV10": 171.4, "PBEsol": 169.2, "LDA": 169.5}, "as_a_film": {"normal_along_a_b_c": [0.71, 0.71, 0.0], "mean_stress_in_the_plane_GPa": {"r²SCAN+rVV10": 6.9, "PBEsol": 6.4, "LDA": 6.8}, "energy_over_the_stress-free_cell_meV_per_formula_unit": {"r²SCAN+rVV10": 48.5, "PBEsol": 44.4, "LDA": 46.2}}, "what_explains_them_in_r²SCAN+rVV10": {"by_element": {"Sr": {"mean_bond_A": 2.733, "shortest_bond_A": 2.602, "coordination": 11.2, "largest_shift_A": 0.08, "mean_PBEsol_born_charge_along_a_b_c_e": [2.57, 2.52, 2.65]}, "La": {"mean_bond_A": 2.683, "shortest_bond_A": 2.578, "coordination": 10.9, "largest_shift_A": 0.11, "mean_PBEsol_born_charge_along_a_b_c_e": [4.13, 4.39, 4.3]}, "Ti": {"mean_bond_A": 1.962, "shortest_bond_A": 1.89, "coordination": 5.9, "largest_shift_A": 0.06, "mean_PBEsol_born_charge_along_a_b_c_e": [6.35, 6.49, 6.35]}, "Al": {"mean_bond_A": 1.935, "shortest_bond_A": 1.914, "coordination": 6.0, "largest_shift_A": 0.02, "mean_PBEsol_born_charge_along_a_b_c_e": [3.97, 3.88, 3.99]}, "O": {"largest_shift_A": 0.32, "mean_PBEsol_born_charge_along_a_b_c_e": [-2.9, -2.94, -2.94]}}, "framework's_bonds": {"ideal": 24, "lost": 0, "new": 0}, "valence_edge": {"over_the_mean_potential_at_the_oxygen_cores_eV": 122.24, "elements'_shares": {"O": 0.97}}, "conduction_edge": {"over_the_mean_potential_at_the_oxygen_cores_eV": 124.61, "elements'_shares": {"Ti": 0.94}}}, "changes": {"from": "perovskite SrTiO₃ with 1 La for Sr and 1 Al for Ti in 4 formula units, in the lowest arrangement found, as a (110) film at 0% biaxial strain", "1000 over the static permittivity normal to the film": {"r²SCAN+rVV10": 4.8, "PBEsol": 2.7, "LDA": -1.6, "methods_agree_on_the_sign": "no"}, "1000 over the mean static permittivity": {"r²SCAN+rVV10": -0.2, "PBEsol": -1.2, "LDA": -4.5, "methods_agree_on_the_sign": "too close to tell"}, "the permittivity between fields of ±1 MV/cm normal to the film": {"r²SCAN+rVV10": 11.0, "PBEsol": 0.0, "LDA": 0.0, "methods_agree_on_the_sign": "too close to tell"}, "the gap, in eV": {"r²SCAN+rVV10": 0.0, "PBEsol": 0.06, "LDA": -0.05, "HSE06": 0.0, "dielectric-dependent hybrid": 0.0, "methods_agree_on_the_sign": "no"}}, "r²SCAN+rVV10_structure": {"cell_A": [[3.81, 3.814, 0.004], [3.943, -3.943, 0.0], [0.0, 0.0, -7.885]], "fractional_positions": {"Sr": "0.0021 0.9977 0.4926; 0.0009 0.9977 0.0099; 0.4997 0.4983 0.0075", "La": "0.5015 0.4942 0.4877", "Ti": "0.0016 0.4930 0.7542; 0.5039 0.9941 0.7506; 0.5007 0.9991 0.2479", "Al": "0.0000 0.4995 0.2497", "O": "0.9953 0.4960 0.4990; 0.0011 0.5065 0.0002; 0.2137 0.2185 0.7508; 0.5018 0.0110 0.5007; 0.2603 0.2662 0.2540; 0.4977 0.9962 0.9991; 0.2896 0.7146 0.7385; 0.2408 0.7551 0.2568; 0.7068 0.2934 0.7467; 0.7837 0.7900 0.7476; 0.7598 0.2447 0.2494; 0.7391 0.7343 0.2571"}}, "notes_on_the_results": {"doubts": ["The functionals differ more than twofold on the polarisation of its ions' shifts, so their static permittivities are for different states.", "The dopants have one of several orientations to the film, the same at every strain. In the stress-free cell, PBEsol's permittivity is 140 normal to this plane, and 87.0 to 154 over the planes that are equivalent without dopants or distortions.", "In r²SCAN+rVV10 and PBEsol a field of 1 MV/cm seems to switch the cell to another polarisation or form, which may even lie slightly lower, so the permittivity between the fields includes that jump, and may not be reversible.", "In r²SCAN+rVV10, PBEsol and the LDA the cell is polar, so its permittivity may be a frozen ferroelectric's, and far from that at room temperature."]}, "run_times": ["a search with the learned potential PET-MAD, 2 runs (20 atoms): 79 to 105 s each on 16 vCPUs (AMD EPYC, Intel Xeon).", "PBEsol relaxation in VASP, 4 runs (20 atoms): 177 to 287 s each on 16 vCPUs (AMD EPYC).", "PBEsol forces on displaced atoms in VASP, 14 runs (20 atoms): 586 to 1,249 s each on 16 vCPUs (AMD EPYC).", "r²SCAN+rVV10 relaxation in VASP, 4 runs (20 atoms): 610 to 1,617 s each on 16 vCPUs (AMD EPYC, Intel Xeon).", "PBEsol permittivity and Born charges by perturbation theory in VASP, 3 runs (20 atoms): 465 to 861 s each on 16 vCPUs (AMD EPYC, Intel Xeon).", "r²SCAN+rVV10 forces on displaced atoms in VASP, 9 runs (20 atoms): 475 to 1,035 s each on 16 vCPUs (AMD EPYC).", "r²SCAN+rVV10 relaxation under constant forces in VASP, 3 runs (20 atoms): 1,280 to 1,297 s each on 16 vCPUs (AMD EPYC, Intel Xeon).", "r²SCAN+rVV10 levels on a fine mesh in VASP (20 atoms): 366 s on 16 vCPUs (AMD EPYC).", "PBEsol relaxation under constant forces in VASP, 2 runs (20 atoms): 317 to 1,073 s each on 16 vCPUs (AMD EPYC).", "PBEsol levels on a fine mesh in VASP, 3 runs (20 atoms): 118 to 180 s each on 16 vCPUs (AMD EPYC, Intel Xeon).", "LDA relaxation in VASP, 2 runs (20 atoms): 268 to 315 s each on 16 vCPUs (AMD EPYC, Intel Xeon).", "LDA forces on displaced atoms in VASP, 6 runs (20 atoms): 126 to 612 s each on 16 vCPUs (AMD EPYC, Intel Xeon).", "LDA permittivity and Born charges by perturbation theory in VASP (20 atoms): 618 s on 16 vCPUs (AMD EPYC).", "LDA relaxation under constant forces in VASP, 2 runs (20 atoms): 219 to 581 s each on 16 vCPUs (Intel Xeon).", "LDA levels on a fine mesh in VASP (20 atoms): 148 s on 16 vCPUs (AMD EPYC).", "HSE06 single point in VASP, 2 runs (20 atoms): 305 to 337 s each on 32 vCPUs (AMD EPYC, Intel Xeon).", "dielectric-dependent hybrid single point in VASP (20 atoms): 405 s on 32 vCPUs (AMD EPYC)."]}